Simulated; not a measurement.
{"material": "amorphous Tm₂O₃ on 4H-SiC", "family": "amorphous insulators on GaN and silicon carbide", "design": {"channel": "4H-SiC", "host": "Tm", "guest": null, "share": 0.5, "nitrogen": 0}, "what": "one periodic stack of amorphous Tm₂O₃ and 4H-SiC(0001), with two interfaces", "formula": "Tm36C120H24O66Si120", "method": "Quenched from the melt with the learned potential PET-MAD, and partly relaxed in r²SCAN (our DFT code) with the channel's inner planes held. The barriers use this stack's line-up, HSE06 edges for the channel, and dielectric-dependent PBE0 edges for the vibrating glass. The channel is two mirrored halves, whose backs are capped with hydrogen and face each other across a gap.", "check_against_measurements": {"summary": "Barriers for holes were compared with 18 photoemission values from three groups, mostly of simple oxides on GaN. A change of insulator within one group's values was 0.63 eV off, against 1.03 eV for predicting no change, but among the metal oxides alone it was hardly better than predicting no change. Barriers for electrons failed the same check (1.6 eV off, no better than no change), and oxynitrides, the interface's own dipole and the other properties are unchecked.", "properties": {"barrier for holes": {"bar": "missed, with an error in a change of 0.63 eV, where 0.5 was allowed and predicting no change gives 1.03", "least_change_taken_as_resolved": "0.65 eV"}}, "failed": {"barrier for electrons": "an error in a change of 1.63 eV, against a bar of 0.50 and 1.60 for predicting no change"}}, "known_limit": "Against 12 measured cases on GaN and SiC, ten of this method's conduction edges were within about 0.8 eV, as often high as low. MgO's was about 3 eV too low, and that of an oxide of Al and Ti 1.5 eV too high. So a change in the barrier for electrons between insulators was no better than predicting none. Where our DFT code holds a lanthanide's 4f shell in the core, it uses pslibrary's PAW files with an added f projector. That projector was set by agreement with VASP, so a repeat in VASP isn't wholly independent.", "caveats": ["The learned potential treated Tm as Lu. DFT has Tm with its 4f shell in the core, so the edges leave out any 4f levels.", "By our own rule, a cell is partly crystallised if its cations' strongest Bragg peak is over half a perfect crystal's. Glassy ones have 0.15 to 0.4 of it, and some lie between.", "The hybrid's gaps of these glasses can miss those of real films by about 2 eV either way. Silica's is 9.9 eV against a measured 8.9 (Afanas'ev and Stesmans, 2000), and MgO's barriers on GaN are 2.3 eV for holes and 0.1 for electrons, against a measured 1.2 and 2.8 (Supardan and colleagues, 2019)."], "quench_ps": 13.8, "partly_crystallised": false, "strongest_bragg_peak_of_the_cations": 0.32, "barriers_ev": {"electrons": 0.062, "holes": 2.46}, "r2scan_gap_at_one_k_point_ev": 2.547, "largest_force_left_ev_angstrom": 0.109, "structure_from_learned_potential": {"lattice_angstrom": [[9.228, 5.328, 0.0], [-9.228, 5.328, 0.0], [0.0, 0.0, 44.659]], "sites_fractional": [["Si", 0.004, 0.5052, 0.6142], ["Si", 0.1643, 0.835, 0.6141], ["Si", 0.0019, 0.9984, 0.6126], ["Si", 0.1686, 0.335, 0.6125], ["Si", 0.3367, 0.6722, 0.6141], ["Si", 0.3334, 0.1716, 0.6146], ["Si", 0.4977, 0.5048, 0.6133], ["Si", 0.6708, 0.8354, 0.6142], ["Si", 0.5006, 0.0012, 0.6137], ["Si", 0.67, 0.3381, 0.6153], ["Si", 0.8324, 0.6672, 0.6135], ["Si", 0.8369, 0.169, 0.6138], ["C", 0.1695, 0.6708, 0.6001], ["C", 0.334, 0.003, 0.6004], ["C", 0.1673, 0.1677, 0.5991], ["C", 0.3327, 0.5034, 0.5991], ["C", 0.5036, 0.8367, 0.5997], ["C", 0.5023, 0.3373, 0.6008], ["C", 0.6667, 0.6681, 0.5994], ["C", 0.8357, 0.0025, 0.5997], ["C", 0.6685, 0.1697, 0.601], ["C", 0.8348, 0.5015, 0.5999], ["C", 0.9987, 0.8319, 0.5988], ["C", 0.0014, 0.336, 0.5996], ["Si", 0.1671, 0.6674, 0.5576], ["Si", 0.3333, 0.0004, 0.5577], ["Si", 0.1669, 0.1667, 0.5571], ["Si", 0.3332, 0.5008, 0.5571], ["Si", 0.5005, 0.8338, 0.5574], ["Si", 0.5006, 0.334, 0.5578], ["Si", 0.6666, 0.6669, 0.5573], ["Si", 0.8335, 0.0004, 0.5573], ["Si", 0.667, 0.1674, 0.5578], ["Si", 0.8334, 0.5001, 0.5575], ["Si", 0.9996, 0.8327, 0.557], ["Si", 0.0001, 0.3338, 0.5573], ["C", 0.1667, 0.5, 0.5433], ["C", 0.3333, 0.8333, 0.5433], ["C", 0.1667, 1.0, 0.5433], ["C", 0.3333, 0.3333, 0.5433], ["C", 0.5, 0.6667, 0.5433], ["C", 0.5, 0.1667, 0.5433], ["C", 0.6667, 0.5, 0.5433], ["C", 0.8333, 0.8333, 0.5433], ["C", 0.6667, 1.0, 0.5433], ["C", 0.8333, 0.3333, 0.5433], ["C", 0.0, 0.6667, 0.5433], ["C", 0.0, 0.1667, 0.5433], ["Si", 0.1667, 0.5, 0.5009], ["Si", 0.3333, 0.8333, 0.5009], ["Si", 0.1667, 1.0, 0.5009], ["Si", 0.3333, 0.3333, 0.5009], ["Si", 0.5, 0.6667, 0.5009], ["Si", 0.5, 0.1667, 0.5009], ["Si", 0.6667, 0.5, 0.5009], ["Si", 0.8333, 0.8333, 0.5009], ["Si", 0.6667, 1.0, 0.5009], ["Si", 0.8333, 0.3333, 0.5009], ["Si", 0.0, 0.6667, 0.5009], ["Si", 0.0, 0.1667, 0.5009], ["C", 0.1667, 0.6667, 0.4867], ["C", 0.3333, 0.0, 0.4867], ["C", 0.1667, 0.1667, 0.4867], ["C", 0.3333, 0.5, 0.4867], ["C", 0.5, 0.8333, 0.4867], ["C", 0.5, 0.3333, 0.4867], ["C", 0.6667, 0.6667, 0.4867], ["C", 0.8333, 0.0, 0.4867], ["C", 0.6667, 0.1667, 0.4867], ["C", 0.8333, 0.5, 0.4867], ["C", 0.0, 0.8333, 0.4867], ["C", 0.0, 0.3333, 0.4867], ["Si", 0.1667, 0.6667, 0.4445], ["Si", 0.3333, 0.0, 0.4445], ["Si", 0.1667, 0.1667, 0.4445], ["Si", 0.3333, 0.5, 0.4445], ["Si", 0.5, 0.8333, 0.4445], ["Si", 0.5, 0.3333, 0.4445], ["Si", 0.6667, 0.6667, 0.4445], ["Si", 0.8333, 0.0, 0.4445], ["Si", 0.6667, 0.1667, 0.4445], ["Si", 0.8333, 0.5, 0.4445], ["Si", 0.0, 0.8333, 0.4445], ["Si", 0.0, 0.3333, 0.4445], ["C", 1.0, 0.5, 0.4305], ["C", 0.1667, 0.8333, 0.4305], ["C", 0.0, 0.0, 0.4305], ["C", 0.1667, 0.3333, 0.4305], ["C", 0.3333, 0.6667, 0.4305], ["C", 0.3333, 0.1667, 0.4305], ["C", 0.5, 0.5, 0.4305], ["C", 0.6667, 0.8333, 0.4305], ["C", 0.5, 1.0, 0.4305], ["C", 0.6667, 0.3333, 0.4305], ["C", 0.8333, 0.6667, 0.4305], ["C", 0.8333, 0.1667, 0.4305], ["Si", 1.0, 0.5, 0.3881], ["Si", 0.1667, 0.8333, 0.3881], ["Si", 0.0, 0.0, 0.3881], ["Si", 0.1667, 0.3333, 0.3881], ["Si", 0.3333, 0.6667, 0.3881], ["Si", 0.3333, 0.1667, 0.3881], ["Si", 0.5, 0.5, 0.3881], ["Si", 0.6667, 0.8333, 0.3881], ["Si", 0.5, 1.0, 0.3881], ["Si", 0.6667, 0.3333, 0.3881], ["Si", 0.8333, 0.6667, 0.3881], ["Si", 0.8333, 0.1667, 0.3881], ["C", 0.1667, 0.6667, 0.374], ["C", 0.3333, 0.0, 0.374], ["C", 0.1667, 0.1667, 0.374], ["C", 0.3333, 0.5, 0.374], ["C", 0.5, 0.8333, 0.374], ["C", 0.5, 0.3333, 0.374], ["C", 0.6667, 0.6667, 0.374], ["C", 0.8333, 0.0, 0.374], ["C", 0.6667, 0.1667, 0.374], ["C", 0.8333, 0.5, 0.374], ["C", 0.0, 0.8333, 0.374], ["C", 0.0, 0.3333, 0.374], ["H", 0.1667, 0.6667, 0.35], ["H", 0.3333, 0.0, 0.35], ["H", 0.1667, 0.1667, 0.35], ["H", 0.3333, 0.5, 0.35], ["H", 0.5, 0.8333, 0.35], ["H", 0.5, 0.3333, 0.35], ["H", 0.6667, 0.6667, 0.35], ["H", 0.8333, 0.0, 0.35], ["H", 0.6667, 0.1667, 0.35], ["H", 0.8333, 0.5, 0.35], ["H", 0.0, 0.8333, 0.35], ["H", 0.0, 0.3333, 0.35], ["Si", 0.0002, 0.5051, 0.0004], ["Si", 0.1698, 0.8383, 0.0006], ["Si", 0.009, 0.0095, 0.0006], ["Si", 0.1755, 0.3409, 0.9996], ["Si", 0.3322, 0.6699, 0.0003], ["Si", 0.3395, 0.1729, 0.9996], ["Si", 0.5053, 0.5037, 0.0013], ["Si", 0.6671, 0.8329, 0.0001], ["Si", 0.5036, 0.0016, 0.9987], ["Si", 0.6691, 0.337, 0.0003], ["Si", 0.8365, 0.6718, 0.9997], ["Si", 0.8407, 0.1728, 0.9987], ["C", 0.1676, 0.6703, 0.0144], ["C", 0.3382, 0.0044, 0.0136], ["C", 0.1737, 0.1738, 0.0144], ["C", 0.3385, 0.5066, 0.0143], ["C", 0.5011, 0.8353, 0.0139], ["C", 0.5033, 0.3365, 0.0147], ["C", 0.6705, 0.6701, 0.0147], ["C", 0.8362, 0.0034, 0.0129], ["C", 0.6711, 0.1689, 0.013], ["C", 0.8342, 0.5038, 0.0144], ["C", 0.0034, 0.8388, 0.0142], ["C", 0.0046, 0.3382, 0.0134], ["Si", 0.1668, 0.6672, 0.0566], ["Si", 0.3343, 0.0009, 0.0561], ["Si", 0.1681, 0.1679, 0.0564], ["Si", 0.3341, 0.5012, 0.0565], ["Si", 0.4999, 0.8336, 0.0563], ["Si", 0.5004, 0.3336, 0.0566], ["Si", 0.6674, 0.6673, 0.0566], ["Si", 0.8337, 0.0007, 0.056], ["Si", 0.6675, 0.1668, 0.0559], ["Si", 0.8333, 0.5007, 0.0564], ["Si", 0.0005, 0.8342, 0.0564], ["Si", 0.0005, 0.3338, 0.056], ["C", 0.1667, 0.5, 0.0704], ["C", 0.3333, 0.8333, 0.0704], ["C", 0.1667, 1.0, 0.0704], ["C", 0.3333, 0.3333, 0.0704], ["C", 0.5, 0.6667, 0.0704], ["C", 0.5, 0.1667, 0.0704], ["C", 0.6667, 0.5, 0.0704], ["C", 0.8333, 0.8333, 0.0704], ["C", 0.6667, 1.0, 0.0704], ["C", 0.8333, 0.3333, 0.0704], ["C", 0.0, 0.6667, 0.0704], ["C", 0.0, 0.1667, 0.0704], ["Si", 0.1667, 0.5, 0.1128], ["Si", 0.3333, 0.8333, 0.1128], ["Si", 0.1667, 1.0, 0.1128], ["Si", 0.3333, 0.3333, 0.1128], ["Si", 0.5, 0.6667, 0.1128], ["Si", 0.5, 0.1667, 0.1128], ["Si", 0.6667, 0.5, 0.1128], ["Si", 0.8333, 0.8333, 0.1128], ["Si", 0.6667, 1.0, 0.1128], ["Si", 0.8333, 0.3333, 0.1128], ["Si", 0.0, 0.6667, 0.1128], ["Si", 0.0, 0.1667, 0.1128], ["C", 0.1667, 0.6667, 0.1269], ["C", 0.3333, 0.0, 0.1269], ["C", 0.1667, 0.1667, 0.1269], ["C", 0.3333, 0.5, 0.1269], ["C", 0.5, 0.8333, 0.1269], ["C", 0.5, 0.3333, 0.1269], ["C", 0.6667, 0.6667, 0.1269], ["C", 0.8333, 0.0, 0.1269], ["C", 0.6667, 0.1667, 0.1269], ["C", 0.8333, 0.5, 0.1269], ["C", 0.0, 0.8333, 0.1269], ["C", 0.0, 0.3333, 0.1269], ["Si", 0.1667, 0.6667, 0.1691], ["Si", 0.3333, 0.0, 0.1691], ["Si", 0.1667, 0.1667, 0.1691], ["Si", 0.3333, 0.5, 0.1691], ["Si", 0.5, 0.8333, 0.1691], ["Si", 0.5, 0.3333, 0.1691], ["Si", 0.6667, 0.6667, 0.1691], ["Si", 0.8333, 0.0, 0.1691], ["Si", 0.6667, 0.1667, 0.1691], ["Si", 0.8333, 0.5, 0.1691], ["Si", 0.0, 0.8333, 0.1691], ["Si", 0.0, 0.3333, 0.1691], ["C", 1.0, 0.5, 0.1831], ["C", 0.1667, 0.8333, 0.1831], ["C", 0.0, 0.0, 0.1831], ["C", 0.1667, 0.3333, 0.1831], ["C", 0.3333, 0.6667, 0.1831], ["C", 0.3333, 0.1667, 0.1831], ["C", 0.5, 0.5, 0.1831], ["C", 0.6667, 0.8333, 0.1831], ["C", 0.5, 1.0, 0.1831], ["C", 0.6667, 0.3333, 0.1831], ["C", 0.8333, 0.6667, 0.1831], ["C", 0.8333, 0.1667, 0.1831], ["Si", 1.0, 0.5, 0.2255], ["Si", 0.1667, 0.8333, 0.2255], ["Si", 0.0, 0.0, 0.2255], ["Si", 0.1667, 0.3333, 0.2255], ["Si", 0.3333, 0.6667, 0.2255], ["Si", 0.3333, 0.1667, 0.2255], ["Si", 0.5, 0.5, 0.2255], ["Si", 0.6667, 0.8333, 0.2255], ["Si", 0.5, 1.0, 0.2255], ["Si", 0.6667, 0.3333, 0.2255], ["Si", 0.8333, 0.6667, 0.2255], ["Si", 0.8333, 0.1667, 0.2255], ["C", 0.1667, 0.6667, 0.2396], ["C", 0.3333, 0.0, 0.2396], ["C", 0.1667, 0.1667, 0.2396], ["C", 0.3333, 0.5, 0.2396], ["C", 0.5, 0.8333, 0.2396], ["C", 0.5, 0.3333, 0.2396], ["C", 0.6667, 0.6667, 0.2396], ["C", 0.8333, 0.0, 0.2396], ["C", 0.6667, 0.1667, 0.2396], ["C", 0.8333, 0.5, 0.2396], ["C", 0.0, 0.8333, 0.2396], ["C", 0.0, 0.3333, 0.2396], ["H", 0.1667, 0.6667, 0.2636], ["H", 0.3333, 0.0, 0.2636], ["H", 0.1667, 0.1667, 0.2636], ["H", 0.3333, 0.5, 0.2636], ["H", 0.5, 0.8333, 0.2636], ["H", 0.5, 0.3333, 0.2636], ["H", 0.6667, 0.6667, 0.2636], ["H", 0.8333, 0.0, 0.2636], ["H", 0.6667, 0.1667, 0.2636], ["H", 0.8333, 0.5, 0.2636], ["H", 0.0, 0.8333, 0.2636], ["H", 0.0, 0.3333, 0.2636], ["Tm", 0.282, 0.4333, 0.8051], ["O", 0.8237, 0.6638, 0.6503], ["O", 0.1236, 0.2258, 0.8846], ["Tm", 0.8096, 0.5429, 0.749], ["O", 0.9933, 0.5125, 0.9641], ["O", 0.0661, 0.4305, 0.8081], ["Tm", 0.4746, 0.9473, 0.8106], ["Tm", 0.8653, 0.3515, 0.6789], ["O", 0.2433, 0.0841, 0.7646], ["Tm", 0.5525, 0.8711, 0.68], ["O", 0.6686, 0.3387, 0.9639], ["O", 0.0617, 0.3546, 0.7024], ["O", 0.513, 0.5059, 0.9647], ["O", 0.5575, 0.811, 0.9044], ["O", 0.9511, 0.0804, 0.8206], ["O", 0.1091, 0.9672, 0.8535], ["O", 0.4687, 0.154, 0.7117], ["O", 0.888, 0.9879, 0.9129], ["O", 0.2591, 0.4504, 0.7574], ["O", 0.7789, 0.5417, 0.8056], ["Tm", 0.6899, 0.9898, 0.9311], ["O", 0.9635, 0.9974, 0.7091], ["O", 0.6822, 0.3498, 0.653], ["O", 0.32, 0.6676, 0.9628], ["O", 0.8626, 0.1953, 0.764], ["Tm", 0.2369, 0.8865, 0.7536], ["Tm", 0.9782, 0.8242, 0.6837], ["Tm", 0.958, 0.0212, 0.8664], ["O", 0.3129, 0.4966, 0.8508], ["Tm", 0.7864, 0.5585, 0.8616], ["O", 0.4586, 0.4562, 0.7108], ["Tm", 0.4745, 0.6441, 0.9365], ["O", 0.5044, 0.9949, 0.9617], ["O", 0.1731, 0.332, 0.6492], ["Tm", 0.386, 0.2583, 0.7364], ["O", 0.437, 0.9841, 0.8571], ["Tm", 0.9707, 0.8545, 0.9359], ["O", 0.2325, 0.8539, 0.8076], ["Tm", 0.3552, 0.0277, 0.9339], ["O", 0.4228, 0.2005, 0.9016], ["O", 0.9566, 0.8198, 0.7911], ["Tm", 0.5132, 0.6956, 0.8643], ["O", 0.4875, 0.5118, 0.6501], ["Tm", 0.8298, 0.3553, 0.9317], ["O", 0.3497, 0.6799, 0.6507], ["Tm", 0.3468, 0.3145, 0.8697], ["Tm", 0.6335, 0.1627, 0.7421], ["O", 0.3545, 0.1807, 0.9629], ["O", 0.8525, 0.1797, 0.961], ["O", 0.5795, 0.3712, 0.8534], ["O", 0.1547, 0.8418, 0.6504], ["Tm", 0.0104, 0.1564, 0.6761], ["Tm", 0.0523, 0.2217, 0.9303], ["Tm", 0.0407, 0.4103, 0.7482], ["Tm", 0.5577, 0.3545, 0.8058], ["O", 0.0268, 0.0284, 0.964], ["O", 0.6325, 0.1797, 0.8123], ["Tm", 0.3342, 0.0155, 0.6757], ["Tm", 0.1278, 0.0286, 0.8069], ["O", 0.8407, 0.6837, 0.9634], ["O", 0.1708, 0.8415, 0.9638], ["O", 0.314, 0.2595, 0.8197], ["O", 0.8539, 0.2969, 0.8576], ["O", 0.4965, 0.9958, 0.651], ["O", 0.0403, 0.4161, 0.9134], ["O", 0.6517, 0.8202, 0.9636], ["Tm", 0.8237, 0.997, 0.7412], ["O", 0.6937, 0.0382, 0.7119], ["O", 0.1907, 0.3489, 0.9636], ["O", 0.8237, 0.3797, 0.7249], ["O", 0.3303, 0.1761, 0.651], ["O", 0.7385, 0.729, 0.8551], ["O", 0.0059, 0.5074, 0.6505], ["Tm", 0.0206, 0.6601, 0.8051], ["O", 0.6867, 0.7939, 0.7595], ["Tm", 0.212, 0.8416, 0.865], ["O", 0.1501, 0.8582, 0.9105], ["Tm", 0.6428, 0.5053, 0.6779], ["O", 0.5134, 0.5378, 0.7931], ["O", 0.4706, 0.5024, 0.9014], ["Tm", 0.5494, 0.3869, 0.93], ["O", 0.0153, 0.6269, 0.853], ["O", 0.8003, 0.6441, 0.7103], ["O", 0.5889, 0.3441, 0.7582], ["Tm", 0.6137, 0.193, 0.8674], ["Tm", 0.092, 0.4663, 0.8662], ["O", 0.6712, 0.1573, 0.9107], ["Tm", 0.7224, 0.7433, 0.8045], ["O", 0.0393, 0.6161, 0.7587], ["Tm", 0.8669, 0.2263, 0.8134], ["O", 0.1751, 0.8896, 0.7092], ["O", 0.6791, 0.8383, 0.6506], ["O", 0.4602, 0.9671, 0.7625], ["O", 0.4216, 0.6979, 0.7094], ["O", 0.5665, 0.8167, 0.8229], ["Tm", 0.3098, 0.5069, 0.6801], ["O", 0.0035, 0.991, 0.6492], ["Tm", 0.1559, 0.655, 0.932], ["Tm", 0.4813, 0.6144, 0.7454], ["O", 0.7595, 0.481, 0.9066], ["O", 0.2478, 0.674, 0.8885], ["O", 0.8469, 0.1748, 0.6513]]}, "structure_after_r2scan": {"lattice_angstrom": [[9.228, 5.328, 0.0], [-9.228, 5.328, 0.0], [0.0, 0.0, 44.659]], "sites_fractional": [["Si", 0.0013, 0.5016, 0.6137], ["Si", 0.1594, 0.8291, 0.6134], ["Si", 0.9991, 0.994, 0.6124], ["Si", 0.1618, 0.3269, 0.6124], ["Si", 0.3322, 0.6667, 0.6137], ["Si", 0.3311, 0.1685, 0.6143], ["Si", 0.493, 0.5008, 0.613], ["Si", 0.6682, 0.8317, 0.6141], ["Si", 0.4974, 0.9958, 0.6136], ["Si", 0.6663, 0.3334, 0.6143], ["Si", 0.8269, 0.6613, 0.613], ["Si", 0.8319, 0.1653, 0.6133], ["C", 0.1666, 0.6669, 0.5996], ["C", 0.3309, 0.9989, 0.6005], ["C", 0.1647, 0.1629, 0.5989], ["C", 0.3272, 0.4975, 0.5992], ["C", 0.5005, 0.8321, 0.5997], ["C", 0.4995, 0.3346, 0.6005], ["C", 0.6625, 0.6643, 0.5992], ["C", 0.8333, 0.9995, 0.5998], ["C", 0.664, 0.165, 0.6006], ["C", 0.8321, 0.4976, 0.5995], ["C", 0.9943, 0.8274, 0.5987], ["C", 0.9975, 0.3321, 0.5994], ["Si", 0.1667, 0.6667, 0.5574], ["Si", 0.3328, 0.9997, 0.5577], ["Si", 0.1664, 0.1658, 0.557], ["Si", 0.3321, 0.4997, 0.5571], ["Si", 0.5001, 0.833, 0.5574], ["Si", 0.5002, 0.3337, 0.5577], ["Si", 0.6658, 0.6663, 0.5572], ["Si", 0.8333, 0.9999, 0.5574], ["Si", 0.6662, 0.1665, 0.5576], ["Si", 0.8331, 0.4995, 0.5574], ["Si", 0.9988, 0.8319, 0.5569], ["Si", 0.9995, 0.3331, 0.5573], ["C", 0.1667, 0.5, 0.5433], ["C", 0.3333, 0.8333, 0.5433], ["C", 0.1667, 1.0, 0.5433], ["C", 0.3333, 0.3333, 0.5433], ["C", 0.5, 0.6667, 0.5433], ["C", 0.5, 0.1667, 0.5433], ["C", 0.6667, 0.5, 0.5433], ["C", 0.8333, 0.8333, 0.5433], ["C", 0.6667, 1.0, 0.5433], ["C", 0.8333, 0.3333, 0.5433], ["C", 0.0, 0.6667, 0.5433], ["C", 0.0, 0.1667, 0.5433], ["Si", 0.1667, 0.5, 0.5009], ["Si", 0.3333, 0.8333, 0.5009], ["Si", 0.1667, 1.0, 0.5009], ["Si", 0.3333, 0.3333, 0.5009], ["Si", 0.5, 0.6667, 0.5009], ["Si", 0.5, 0.1667, 0.5009], ["Si", 0.6667, 0.5, 0.5009], ["Si", 0.8333, 0.8333, 0.5009], ["Si", 0.6667, 1.0, 0.5009], ["Si", 0.8333, 0.3333, 0.5009], ["Si", 0.0, 0.6667, 0.5009], ["Si", 0.0, 0.1667, 0.5009], ["C", 0.1667, 0.6667, 0.4867], ["C", 0.3333, 0.0, 0.4867], ["C", 0.1667, 0.1667, 0.4867], ["C", 0.3333, 0.5, 0.4867], ["C", 0.5, 0.8333, 0.4867], ["C", 0.5, 0.3333, 0.4867], ["C", 0.6667, 0.6667, 0.4867], ["C", 0.8333, 0.0, 0.4867], ["C", 0.6667, 0.1667, 0.4867], ["C", 0.8333, 0.5, 0.4867], ["C", 0.0, 0.8333, 0.4867], ["C", 0.0, 0.3333, 0.4867], ["Si", 0.1667, 0.6667, 0.4445], ["Si", 0.3333, 0.0, 0.4445], ["Si", 0.1667, 0.1667, 0.4445], ["Si", 0.3333, 0.5, 0.4445], ["Si", 0.5, 0.8333, 0.4445], ["Si", 0.5, 0.3333, 0.4445], ["Si", 0.6667, 0.6667, 0.4445], ["Si", 0.8333, 0.0, 0.4445], ["Si", 0.6667, 0.1667, 0.4445], ["Si", 0.8333, 0.5, 0.4445], ["Si", 0.0, 0.8333, 0.4445], ["Si", 0.0, 0.3333, 0.4445], ["C", 1.0, 0.5, 0.4305], ["C", 0.1667, 0.8333, 0.4305], ["C", 0.0, 0.0, 0.4305], ["C", 0.1667, 0.3333, 0.4305], ["C", 0.3333, 0.6667, 0.4305], ["C", 0.3333, 0.1667, 0.4305], ["C", 0.5, 0.5, 0.4305], ["C", 0.6667, 0.8333, 0.4305], ["C", 0.5, 1.0, 0.4305], ["C", 0.6667, 0.3333, 0.4305], ["C", 0.8333, 0.6667, 0.4305], ["C", 0.8333, 0.1667, 0.4305], ["Si", 1.0, 0.5, 0.3881], ["Si", 0.1667, 0.8333, 0.3881], ["Si", 0.0, 0.0, 0.3881], ["Si", 0.1667, 0.3333, 0.3881], ["Si", 0.3333, 0.6667, 0.3881], ["Si", 0.3333, 0.1667, 0.3881], ["Si", 0.5, 0.5, 0.3881], ["Si", 0.6667, 0.8333, 0.3881], ["Si", 0.5, 1.0, 0.3881], ["Si", 0.6667, 0.3333, 0.3881], ["Si", 0.8333, 0.6667, 0.3881], ["Si", 0.8333, 0.1667, 0.3881], ["C", 0.1667, 0.6667, 0.374], ["C", 0.3333, 0.0, 0.374], ["C", 0.1667, 0.1667, 0.374], ["C", 0.3333, 0.5, 0.374], ["C", 0.5, 0.8333, 0.374], ["C", 0.5, 0.3333, 0.374], ["C", 0.6667, 0.6667, 0.374], ["C", 0.8333, 0.0, 0.374], ["C", 0.6667, 0.1667, 0.374], ["C", 0.8333, 0.5, 0.374], ["C", 0.0, 0.8333, 0.374], ["C", 0.0, 0.3333, 0.374], ["H", 0.1667, 0.6667, 0.35], ["H", 0.3333, 0.0, 0.35], ["H", 0.1667, 0.1667, 0.35], ["H", 0.3333, 0.5, 0.35], ["H", 0.5, 0.8333, 0.35], ["H", 0.5, 0.3333, 0.35], ["H", 0.6667, 0.6667, 0.35], ["H", 0.8333, 0.0, 0.35], ["H", 0.6667, 0.1667, 0.35], ["H", 0.8333, 0.5, 0.35], ["H", 0.0, 0.8333, 0.35], ["H", 0.0, 0.3333, 0.35], ["Si", 0.9977, 0.5015, 0.0006], ["Si", 0.1675, 0.8352, 0.0007], ["Si", 0.007, 0.0064, 0.0003], ["Si", 0.1742, 0.3388, 0.9997], ["Si", 0.3308, 0.6674, 0.0002], ["Si", 0.3381, 0.1691, 0.9999], ["Si", 0.5037, 0.5004, 0.0017], ["Si", 0.6649, 0.8292, 0.0001], ["Si", 0.5029, 0.9984, 0.9994], ["Si", 0.6665, 0.3343, 0.0014], ["Si", 0.8349, 0.6695, 0.9996], ["Si", 0.8381, 0.1692, 0.999], ["C", 0.1659, 0.6675, 0.0142], ["C", 0.3367, 0.0011, 0.0137], ["C", 0.172, 0.171, 0.0141], ["C", 0.3372, 0.5043, 0.0142], ["C", 0.4998, 0.8322, 0.014], ["C", 0.5009, 0.3336, 0.0151], ["C", 0.669, 0.6675, 0.0147], ["C", 0.8345, 0.0003, 0.0127], ["C", 0.6698, 0.1667, 0.0133], ["C", 0.833, 0.5019, 0.0145], ["C", 0.002, 0.8368, 0.0141], ["C", 0.0031, 0.3353, 0.0133], ["Si", 0.1665, 0.6667, 0.0565], ["Si", 0.334, 0.0002, 0.0561], ["Si", 0.1679, 0.1675, 0.0563], ["Si", 0.3339, 0.5009, 0.0564], ["Si", 0.4996, 0.8328, 0.0563], ["Si", 0.4998, 0.3331, 0.0568], ["Si", 0.6672, 0.6668, 0.0566], ["Si", 0.8333, 1.0, 0.0558], ["Si", 0.6673, 0.1663, 0.056], ["Si", 0.8331, 0.5006, 0.0565], ["Si", 0.0002, 0.8339, 0.0563], ["Si", 0.0002, 0.3333, 0.056], ["C", 0.1667, 0.5, 0.0704], ["C", 0.3333, 0.8333, 0.0704], ["C", 0.1667, 1.0, 0.0704], ["C", 0.3333, 0.3333, 0.0704], ["C", 0.5, 0.6667, 0.0704], ["C", 0.5, 0.1667, 0.0704], ["C", 0.6667, 0.5, 0.0704], ["C", 0.8333, 0.8333, 0.0704], ["C", 0.6667, 1.0, 0.0704], ["C", 0.8333, 0.3333, 0.0704], ["C", 0.0, 0.6667, 0.0704], ["C", 0.0, 0.1667, 0.0704], ["Si", 0.1667, 0.5, 0.1128], ["Si", 0.3333, 0.8333, 0.1128], ["Si", 0.1667, 1.0, 0.1128], ["Si", 0.3333, 0.3333, 0.1128], ["Si", 0.5, 0.6667, 0.1128], ["Si", 0.5, 0.1667, 0.1128], ["Si", 0.6667, 0.5, 0.1128], ["Si", 0.8333, 0.8333, 0.1128], ["Si", 0.6667, 1.0, 0.1128], ["Si", 0.8333, 0.3333, 0.1128], ["Si", 0.0, 0.6667, 0.1128], ["Si", 0.0, 0.1667, 0.1128], ["C", 0.1667, 0.6667, 0.1269], ["C", 0.3333, 0.0, 0.1269], ["C", 0.1667, 0.1667, 0.1269], ["C", 0.3333, 0.5, 0.1269], ["C", 0.5, 0.8333, 0.1269], ["C", 0.5, 0.3333, 0.1269], ["C", 0.6667, 0.6667, 0.1269], ["C", 0.8333, 0.0, 0.1269], ["C", 0.6667, 0.1667, 0.1269], ["C", 0.8333, 0.5, 0.1269], ["C", 0.0, 0.8333, 0.1269], ["C", 0.0, 0.3333, 0.1269], ["Si", 0.1667, 0.6667, 0.1691], ["Si", 0.3333, 0.0, 0.1691], ["Si", 0.1667, 0.1667, 0.1691], ["Si", 0.3333, 0.5, 0.1691], ["Si", 0.5, 0.8333, 0.1691], ["Si", 0.5, 0.3333, 0.1691], ["Si", 0.6667, 0.6667, 0.1691], ["Si", 0.8333, 0.0, 0.1691], ["Si", 0.6667, 0.1667, 0.1691], ["Si", 0.8333, 0.5, 0.1691], ["Si", 0.0, 0.8333, 0.1691], ["Si", 0.0, 0.3333, 0.1691], ["C", 1.0, 0.5, 0.1831], ["C", 0.1667, 0.8333, 0.1831], ["C", 0.0, 0.0, 0.1831], ["C", 0.1667, 0.3333, 0.1831], ["C", 0.3333, 0.6667, 0.1831], ["C", 0.3333, 0.1667, 0.1831], ["C", 0.5, 0.5, 0.1831], ["C", 0.6667, 0.8333, 0.1831], ["C", 0.5, 1.0, 0.1831], ["C", 0.6667, 0.3333, 0.1831], ["C", 0.8333, 0.6667, 0.1831], ["C", 0.8333, 0.1667, 0.1831], ["Si", 1.0, 0.5, 0.2255], ["Si", 0.1667, 0.8333, 0.2255], ["Si", 0.0, 0.0, 0.2255], ["Si", 0.1667, 0.3333, 0.2255], ["Si", 0.3333, 0.6667, 0.2255], ["Si", 0.3333, 0.1667, 0.2255], ["Si", 0.5, 0.5, 0.2255], ["Si", 0.6667, 0.8333, 0.2255], ["Si", 0.5, 1.0, 0.2255], ["Si", 0.6667, 0.3333, 0.2255], ["Si", 0.8333, 0.6667, 0.2255], ["Si", 0.8333, 0.1667, 0.2255], ["C", 0.1667, 0.6667, 0.2396], ["C", 0.3333, 0.0, 0.2396], ["C", 0.1667, 0.1667, 0.2396], ["C", 0.3333, 0.5, 0.2396], ["C", 0.5, 0.8333, 0.2396], ["C", 0.5, 0.3333, 0.2396], ["C", 0.6667, 0.6667, 0.2396], ["C", 0.8333, 0.0, 0.2396], ["C", 0.6667, 0.1667, 0.2396], ["C", 0.8333, 0.5, 0.2396], ["C", 0.0, 0.8333, 0.2396], ["C", 0.0, 0.3333, 0.2396], ["H", 0.1667, 0.6667, 0.2636], ["H", 0.3333, 0.0, 0.2636], ["H", 0.1667, 0.1667, 0.2636], ["H", 0.3333, 0.5, 0.2636], ["H", 0.5, 0.8333, 0.2636], ["H", 0.5, 0.3333, 0.2636], ["H", 0.6667, 0.6667, 0.2636], ["H", 0.8333, 0.0, 0.2636], ["H", 0.6667, 0.1667, 0.2636], ["H", 0.8333, 0.5, 0.2636], ["H", 0.0, 0.8333, 0.2636], ["H", 0.0, 0.3333, 0.2636], ["Tm", 0.2355, 0.3612, 0.8053], ["O", 0.811, 0.6504, 0.6496], ["O", 0.1201, 0.2348, 0.8847], ["Tm", 0.7841, 0.5144, 0.7484], ["O", 0.9877, 0.5039, 0.9641], ["O", 0.0302, 0.4134, 0.811], ["Tm", 0.4488, 0.9135, 0.8095], ["Tm", 0.8584, 0.3486, 0.6775], ["O", 0.2283, 0.0539, 0.7652], ["Tm", 0.5337, 0.8453, 0.6791], ["O", 0.6606, 0.3329, 0.9651], ["O", 0.0507, 0.342, 0.7015], ["O", 0.5092, 0.4984, 0.965], ["O", 0.5516, 0.8019, 0.9041], ["O", 0.0119, 0.1278, 0.8166], ["O", 0.0742, 0.9398, 0.8561], ["O", 0.4618, 0.128, 0.7107], ["O", 0.8857, 0.9862, 0.9122], ["O", 0.224, 0.4179, 0.7595], ["O", 0.7548, 0.5086, 0.8042], ["Tm", 0.6829, 0.981, 0.9313], ["O", 0.9532, 0.9753, 0.7091], ["O", 0.6757, 0.3411, 0.652], ["O", 0.3178, 0.6637, 0.9625], ["O", 0.8435, 0.1592, 0.7628], ["Tm", 0.21, 0.8512, 0.7523], ["Tm", 0.969, 0.8067, 0.6821], ["Tm", 0.9481, 0.0452, 0.8658], ["O", 0.2958, 0.467, 0.8475], ["Tm", 0.7595, 0.5354, 0.8647], ["O", 0.4393, 0.4276, 0.7114], ["Tm", 0.4713, 0.6347, 0.9367], ["O", 0.505, 0.9885, 0.9625], ["O", 0.1552, 0.3119, 0.649], ["Tm", 0.3738, 0.2254, 0.736], ["O", 0.4145, 0.9448, 0.8569], ["Tm", 0.9694, 0.8475, 0.9351], ["O", 0.2034, 0.8211, 0.8094], ["Tm", 0.3493, 0.0094, 0.9351], ["O", 0.3895, 0.1748, 0.9029], ["O", 0.9262, 0.7929, 0.794], ["Tm", 0.479, 0.6757, 0.8639], ["O", 0.478, 0.5052, 0.6499], ["Tm", 0.8153, 0.3456, 0.9336], ["O", 0.3419, 0.6696, 0.6505], ["Tm", 0.3408, 0.2933, 0.8703], ["Tm", 0.6189, 0.1265, 0.7412], ["O", 0.3537, 0.1721, 0.9631], ["O", 0.8471, 0.1729, 0.9609], ["O", 0.577, 0.3312, 0.8545], ["O", 0.1459, 0.8297, 0.6497], ["Tm", 0.9869, 0.1359, 0.6764], ["Tm", 0.0451, 0.2128, 0.932], ["Tm", 0.0146, 0.3826, 0.7467], ["Tm", 0.5379, 0.3132, 0.8062], ["O", 0.0238, 0.0232, 0.9634], ["O", 0.6163, 0.1439, 0.8122], ["Tm", 0.325, 0.0031, 0.6738], ["Tm", 0.1144, 0.9936, 0.8087], ["O", 0.8401, 0.6823, 0.9633], ["O", 0.1666, 0.8366, 0.9637], ["O", 0.3107, 0.2176, 0.8227], ["O", 0.8201, 0.1617, 0.8586], ["O", 0.4917, 0.9853, 0.6509], ["O", 0.0206, 0.4005, 0.9129], ["O", 0.648, 0.814, 0.9634], ["Tm", 0.8077, 0.9533, 0.7419], ["O", 0.6813, 0.9994, 0.7125], ["O", 0.1883, 0.3483, 0.9635], ["O", 0.8057, 0.3517, 0.7248], ["O", 0.3316, 0.1737, 0.6509], ["O", 0.6811, 0.6741, 0.8535], ["O", 0.0052, 0.5042, 0.6501], ["Tm", 0.9928, 0.6179, 0.8064], ["O", 0.6642, 0.742, 0.758], ["Tm", 0.1845, 0.8141, 0.8646], ["O", 0.143, 0.8283, 0.9106], ["Tm", 0.6277, 0.4873, 0.6769], ["O", 0.4764, 0.4809, 0.7912], ["O", 0.454, 0.483, 0.9015], ["Tm", 0.5256, 0.3615, 0.9319], ["O", 0.9878, 0.5911, 0.8553], ["O", 0.794, 0.6191, 0.7087], ["O", 0.5733, 0.3045, 0.7585], ["Tm", 0.601, 0.1446, 0.8664], ["Tm", 0.0932, 0.4424, 0.867], ["O", 0.6461, 0.1459, 0.9126], ["Tm", 0.6842, 0.6872, 0.8041], ["O", 0.0167, 0.5916, 0.7584], ["Tm", 0.8529, 0.1985, 0.8113], ["O", 0.1663, 0.8741, 0.7082], ["O", 0.6761, 0.8331, 0.6506], ["O", 0.4347, 0.9314, 0.7615], ["O", 0.4004, 0.6708, 0.7096], ["O", 0.5404, 0.783, 0.8198], ["Tm", 0.2917, 0.4879, 0.6788], ["O", 0.0004, 0.9833, 0.6491], ["Tm", 0.148, 0.6369, 0.9319], ["Tm", 0.4465, 0.5764, 0.7462], ["O", 0.7415, 0.469, 0.9092], ["O", 0.2445, 0.6461, 0.8867], ["O", 0.8359, 0.1701, 0.6509]]}, "definitions": "The barrier for holes is the channel's valence edge less the insulator's, and that for electrons is the insulator's conduction edge less the channel's. By our own rule, the glass's valence edge passes over one filled level for every 20 anions, which in oxides usually puts it 0.2 to 0.7 eV under the highest, and with nitrogen can put it further. Its conduction edge passes over up to as many empty levels that are spread over fewer than ten atoms.", "run_times": ["r²SCAN and HSE06 on the channel's crystal in our DFT code (8 atoms): 8 s on 16 vCPUs (Intel Xeon).", "melt, quench and vibrations of the glass with PET-MAD, 6 runs (100 atoms): 1,040 to 2,305 s each on 4 vCPUs (AMD EPYC, Intel Xeon).", "r²SCAN relaxation of the glass in our DFT code, 6 runs (100 atoms): 101 to 878 s each on 16 vCPUs (AMD EPYC, Intel Xeon).", "levels of the glass in our DFT code, once with HSE06 and twice with dielectric-dependent PBE0, 6 runs (100 atoms): 205 to 472 s each on 16 vCPUs (AMD EPYC, Intel Xeon).", "melt and quench of the insulator on the channel with PET-MAD, 10 runs (270 atoms): 822 to 1,929 s each on 16 vCPUs (AMD EPYC, Intel Xeon).", "r²SCAN relaxation of the stack in our DFT code, 10 runs (366 atoms): 177 to 464 s each on 16 vCPUs (AMD EPYC, Intel Xeon)."]}